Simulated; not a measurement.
{"material": "amorphous Hf₅₅Sr₂₉Al₁₆ oxide", "family": "amorphous high-κ oxides", "design": {"base": "Hf", "second": "Sr", "second_percent": 29, "third": "Al", "third_percent": 16, "fourth": null, "fourth_percent": 0, "nitrogen": 0}, "nominal_atomic_percent": {"Al": 6.08, "Hf": 20.91, "O": 61.98, "Sr": 11.03}, "method": "One cell of this glass, which learned potentials quenched from the melt and DFT then relaxed. One cell's values scatter about the glass's. Springs kept the hot anions from pairing. So fast a quench leaves more disorder than a real glass has, and the composition may really crystallise or unmix. VASP then calculated the cells in r²SCAN+rVV10 at one k-point, without spin. A cell counts as relaxed if no force is over 0.15 eV/Å. A learned potential proposes how the ions follow a strain or a field, and directions in which it slides are pinned. That can leave one cell's modulus a fifth too high. The moduli are Voigt's averages, an upper bound. Neighbours are counted within 1.32 times the cation's usual distance to its three nearest anions, and their means are over the cations. The mean bond length averages each kind of bond's median. The formation energy is from the elements' crystals and molecules, whose runs had their own cutoff and k-meshes, with no correction. The electrons' responses are plain r²SCAN's. The spectrum is of independent electrons on a finer mesh, with the empty bands raised by HSE06's shift. Tauc's line is fitted where α is 30,000 to 200,000 per cm, and no gap is given where it ends well below the cells' lowest transitions. The index is at 633 nm, from ε∞ in a finite field, with that spectrum's dispersion.", "check_against_measurements": {"summary": "Against measurements on dense films and bulk glasses of oxides and oxynitrides, this method's mean error, and its root-mean-square error in a change, were: density 1% low and 5% (45 cases); Young's modulus 18% low and 21% (29 cases); index 1% high and 3% (34 cases); dielectric constant κ 3% low and 37% (76 cases); Tauc gap 13% low and 23% (31 cases, and 1 with no value). Over amorphous materials of all sorts, they were 1% high and 2% for 50 bond lengths, and 1% high and 13% for 53 coordination numbers. No formation energy or thermal conductivity was compared.", "properties": {"density": {"bar": "met", "least_change_taken_as_resolved": "12%"}, "Young's modulus": {"bar": "missed, with an error in a change of 21% (23% among films), against a bar of 11% and 64% for predicting no change", "least_change_taken_as_resolved": "26%"}, "refractive index": {"bar": "missed, with an error in a change of 4.1% among films, against a bar of 3.5% and 19% for predicting no change", "least_change_taken_as_resolved": "7%"}, "dielectric constant κ": {"bar": "missed, with an error in a change of 37% (45% among films), against a bar of 15% and 90% for predicting no change", "least_change_taken_as_resolved": "57%"}, "Tauc gap": {"bar": "missed, with an error in a change of 23%, against a bar of 9% and 39% for predicting no change", "least_change_taken_as_resolved": "26%"}, "mean bond length": {"bar": "missed, with an error in a change of 2.7% among films, against a bar of 2% and 22% for predicting no change", "least_change_taken_as_resolved": "4%"}, "mean coordination number": {"bar": "missed, with an error in a change of 13% (15% among films), against a bar of 10% and 69% for predicting no change", "least_change_taken_as_resolved": "17%"}}}, "atoms_in_the_cell": {"Al": 6, "Hf": 21, "O": 62, "Sr": 11}, "density_g_per_cm3": 7.075, "youngs_modulus_gpa": 115.672, "mean_coordination": 6.132, "mean_bond_length_angstrom": 2.235, "formation_energy_ev_per_atom": -3.568, "static_dielectric_constant": 15.231, "refractive_index": 1.922, "tauc_gap_ev": 5.643, "bulk_modulus_gpa": 101.125, "shear_modulus_gpa": 44.171, "electronic_dielectric_constant": 3.599, "hse06_gap_between_levels_at_gamma_ev": 5.369, "failures": [], "structure_from_the_learned_potential": {"cubic_cell_side_angstrom": 11.179, "positions_angstrom": {"Al": [[2.475, 0.546, 1.565], [6.301, 6.138, 7.204], [9.049, 5.853, 6.251], [9.322, 10.951, 6.568], [3.043, 8.666, 7.818], [4.585, 2.445, 7.206]], "Hf": [[7.653, 8.854, 5.36], [6.482, 1.212, 5.401], [4.679, 7.486, 5.11], [0.392, 3.829, 6.258], [0.742, 9.771, 10.128], [3.124, 5.374, 7.297], [3.691, 10.479, 4.608], [0.133, 0.637, 4.028], [4.116, 5.66, 1.782], [5.344, 11.076, 8.557], [5.249, 5.091, 10.004], [9.065, 3.558, 3.712], [10.718, 4.9, 9.253], [7.853, 4.57, 0.595], [11.085, 5.778, 1.748], [10.03, 8.937, 1.824], [1.756, 0.429, 6.942], [10.603, 1.726, 8.74], [8.421, 10.699, 10.787], [5.926, 4.367, 4.472], [8.022, 0.026, 2.843]], "O": [[6.109, 5.755, 0.681], [6.265, 0.843, 3.467], [0.877, 0.23, 8.83], [3.166, 8.577, 4.352], [9.82, 6.232, 7.829], [8.988, 4.443, 10.188], [0.212, 5.733, 10.95], [9.621, 10.926, 1.39], [3.979, 7.545, 1.049], [10.772, 4.013, 2.534], [6.426, 3.532, 10.494], [8.211, 3.024, 1.773], [9.074, 5.987, 1.365], [7.485, 5.097, 6.482], [4.78, 3.903, 2.884], [11.02, 10.942, 5.993], [2.085, 10.625, 0.235], [10.117, 3.545, 7.801], [10.0, 4.768, 5.238], [8.841, 7.294, 5.224], [6.992, 11.098, 1.084], [9.218, 1.307, 10.202], [4.301, 9.397, 8.772], [10.946, 7.38, 2.934], [5.099, 6.275, 3.604], [1.661, 8.511, 8.926], [4.293, 3.814, 8.261], [1.049, 2.264, 7.337], [8.457, 9.269, 3.325], [9.089, 1.152, 7.519], [9.447, 1.392, 3.465], [0.352, 8.5, 0.516], [0.314, 3.018, 10.03], [8.468, 8.714, 0.522], [2.097, 5.705, 2.15], [7.575, 4.967, 3.475], [6.287, 7.78, 6.551], [7.511, 2.89, 4.916], [2.169, 4.545, 5.649], [1.324, 5.1, 8.154], [0.181, 2.571, 4.77], [3.687, 4.71, 0.033], [4.81, 0.703, 10.198], [9.98, 9.829, 9.746], [3.187, 2.045, 1.146], [3.965, 6.302, 8.911], [1.051, 1.195, 2.376], [0.106, 9.902, 3.354], [4.934, 2.737, 5.506], [8.053, 11.013, 5.232], [3.175, 7.314, 6.659], [2.608, 9.843, 6.558], [3.523, 1.138, 7.712], [4.983, 5.528, 6.099], [8.867, 9.318, 6.95], [2.198, 0.651, 4.892], [6.135, 1.605, 7.534], [5.158, 10.893, 5.902], [6.966, 10.205, 9.436], [3.535, 10.713, 2.589], [5.916, 8.804, 4.227], [6.674, 6.046, 8.891]], "Sr": [[2.095, 8.539, 2.241], [10.438, 2.132, 0.949], [7.19, 7.247, 2.424], [2.246, 3.29, 3.316], [2.788, 2.356, 9.989], [7.745, 3.247, 8.373], [4.896, 9.721, 0.237], [8.443, 7.973, 9.047], [0.043, 8.337, 5.251], [2.277, 6.706, 10.485], [5.572, 2.014, 1.235]]}}, "structure_relaxed_by_dft": {"cubic_cell_side_angstrom": 11.125, "positions_angstrom": {"Al": [[2.455, 0.576, 1.412], [6.314, 6.123, 7.126], [9.056, 5.757, 6.108], [9.288, 10.966, 6.511], [2.85, 8.68, 7.793], [4.527, 2.451, 7.219]], "Hf": [[7.697, 8.831, 5.31], [6.538, 1.26, 5.551], [4.663, 7.564, 5.143], [0.47, 3.749, 6.264], [0.665, 9.843, 9.971], [3.085, 5.421, 7.277], [4.306, 10.575, 4.163], [11.122, 0.6, 3.929], [4.119, 5.603, 1.8], [5.277, 10.982, 8.441], [5.116, 5.05, 9.898], [8.898, 3.719, 3.43], [10.666, 4.915, 9.202], [7.708, 4.435, 0.488], [0.015, 5.55, 1.833], [10.092, 8.92, 1.86], [1.783, 0.601, 6.598], [10.505, 1.74, 8.664], [8.349, 10.593, 10.763], [5.833, 4.368, 4.507], [7.937, 0.064, 2.86]], "O": [[6.091, 5.7, 0.667], [6.008, 0.65, 3.603], [0.616, 0.17, 8.518], [3.332, 8.834, 4.421], [9.822, 6.228, 7.668], [8.836, 4.684, 10.043], [0.131, 5.742, 10.975], [9.517, 10.903, 1.445], [3.95, 7.494, 1.103], [10.905, 3.751, 2.66], [6.327, 3.462, 10.375], [7.994, 2.853, 1.687], [9.063, 5.32, 1.734], [7.465, 5.042, 6.411], [4.792, 3.881, 2.864], [10.924, 10.969, 5.871], [1.735, 0.069, 11.023], [10.066, 3.568, 7.735], [9.978, 4.567, 5.146], [8.824, 7.235, 5.147], [6.903, 10.949, 1.135], [9.15, 1.233, 10.15], [4.203, 9.339, 8.659], [10.817, 7.244, 2.784], [4.962, 6.31, 3.64], [1.567, 8.399, 8.977], [4.228, 3.839, 8.246], [1.168, 2.352, 7.552], [8.422, 9.279, 3.308], [8.938, 1.243, 7.403], [9.4, 1.478, 3.441], [0.557, 8.764, 0.608], [0.174, 3.063, 10.015], [8.502, 8.535, 0.598], [2.101, 5.651, 2.205], [7.422, 5.103, 3.586], [6.33, 7.765, 6.486], [7.398, 2.857, 4.66], [2.194, 4.545, 5.625], [1.278, 5.111, 8.087], [0.699, 2.164, 5.064], [3.622, 4.712, 0.043], [4.739, 0.648, 10.124], [9.841, 9.674, 9.74], [3.153, 2.128, 1.176], [3.86, 6.334, 8.917], [1.11, 1.077, 2.416], [0.124, 9.762, 3.455], [4.924, 2.741, 5.539], [8.059, 11.01, 5.161], [3.081, 7.352, 6.6], [2.046, 9.785, 6.728], [3.51, 1.098, 7.65], [4.938, 5.562, 6.123], [8.926, 9.304, 6.883], [2.797, 0.587, 4.789], [6.105, 1.673, 7.567], [5.322, 10.782, 6.048], [6.897, 10.09, 9.416], [3.605, 10.558, 2.161], [5.923, 8.872, 4.163], [6.581, 6.001, 8.819]], "Sr": [[2.105, 8.374, 2.495], [10.477, 2.016, 0.938], [7.232, 7.2, 2.415], [2.399, 3.072, 3.408], [2.654, 2.245, 9.89], [7.698, 3.336, 8.293], [4.935, 9.565, 0.162], [8.4, 7.861, 8.976], [0.157, 8.487, 5.7], [2.218, 6.752, 10.565], [5.487, 1.928, 1.123]]}}, "run_times": ["melt and quench on the learned potential PET-MAD-S 1.6 (with VASP's single points, to correct its pressure), 6 runs (100 atoms): 5,682 to 8,890 s each on 4 vCPUs (AMD EPYC).", "r²SCAN+rVV10 relaxation in VASP, 6 runs (100 atoms): 364 to 1,591 s each on 16 vCPUs (AMD EPYC, Intel Xeon).", "r²SCAN response to a field in VASP, 4 runs (100 atoms): 1,403 to 2,092 s each on 16 vCPUs (AMD EPYC, Intel Xeon).", "r²SCAN+rVV10 force constants in VASP, 4 runs (100 atoms): 575 to 1,259 s each on 16 vCPUs (AMD EPYC, Intel Xeon).", "r²SCAN+rVV10 elastic constants in VASP, 6 runs (100 atoms): 722 to 2,232 s each on 16 vCPUs (AMD EPYC, Intel Xeon).", "HSE06 levels in VASP, 4 runs (100 atoms): 196 to 372 s each on 16 vCPUs (AMD EPYC, Intel Xeon).", "r²SCAN optical spectrum in VASP, 4 runs (100 atoms): 417 to 722 s each on 16 vCPUs (AMD EPYC, Intel Xeon)."]}